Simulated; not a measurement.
{"material": "amorphous SiO₂/largely crystalline HfO₂ with an oxide layer of 50% La and 50% Nb", "family": "dipole layers between amorphous silica and largely crystalline hafnia", "design": {"dopant": "La", "codopant": "Nb", "share": 50}, "added_cations_1e14_per_cm2": {"La": 3.63, "Nb": 3.63}, "method": "Learned potentials made this structure. NEP89 quenched the two films, and PET-MAD relaxed them, and then, with every mass set to 25 u, melted the middle of the stack at 5000 K, held it at 3200 K for 4.5 ps, cooled it to 1400 K in 9 ps and then to 100 K, and relaxed it. r²SCAN at 500 eV (PAW, Γ point, dipole correction) then relaxed it for up to 12 steps, towards 0.12 eV/Å. Atoms tagged 0 stayed where the potentials put them, and those tagged 2 moved as one body. The undoped stacks' and crystalline oxides' values were calculated beforehand in the DFT code, with the same PAW files. A threshold shift is the vacuum step of a blank, which is the same stack with a layer of HfO₂, less this stack's.", "check_against_measurements": "This method missed its check: for six elements, differences between mean shifts were 0.32 V off, where 0.25 was allowed and predicting no change gives 0.44. That supports a large change's direction, and not its size. The other quantities are unchecked. No measured shift was compared for Nb.", "limits": "There is no silicon channel, gate metal or fixed charge, and the layer was put at the interface by hand. The potentials have no explicit long-range electrostatics. PET-MAD's energies favour large dipoles more than r²SCAN's do, so it probably exaggerates differences between layers. The slab's free faces can set its gap. The melt's height is fixed by an assumed volume for each oxide, which the added thickness mostly repeats.", "note": "This is one small glass. Its step scatters from glass to glass by 0.6 to 1.2 V, depending on the layer, so only the mean of many is a prediction. A state's shares are as the DFT code divides it among the atoms, and another division would give other shares.", "zero_of_the_shifts": "The blank only adds HfO₂ to HfO₂, which should shift nothing, yet its vacuum step lies 0.26 ± 0.05 V from that of the stack with no layer, for an unknown cause. So the zero of these shifts is unsure by about that much, and those from the blank were mostly more negative than the measured ones.", "threshold_shift_of_all_cells_V": {"mean": -0.347, "standard_error": 0.067, "cells": 127, "mean_from_the_stack_with_no_layer": -0.077}, "r2SCAN": {"vacuum_step_hafnia_less_silica_eV": -1.953, "slab_gap_eV": 3.622, "highest_filled_state_shares": {"O": 0.95, "Si": 0.02, "Hf": 0.01, "La": 0.02, "Nb": 0.01}, "lowest_empty_state_shares": {"O": 0.33, "Si": 0.01, "Hf": 0.02, "La": 0.01, "Nb": 0.62}, "threshold_shift_V": 0.361, "largest_force_left_eV_per_angstrom": 0.068, "dopants": {"La": {"effective_coordination_number": 4.98, "oxygen_bond_angstrom": 2.419, "share_of_its_oxygens_on_Si": 0.38, "share_of_its_oxygens_on_Hf": 0.62}, "Nb": {"effective_coordination_number": 4.7, "oxygen_bond_angstrom": 1.921, "share_of_its_oxygens_on_Si": 0.42, "share_of_its_oxygens_on_Hf": 0.37}}, "Si_O_Si_bridges": 40, "oxygens_on_one_Si": 16, "O_O_bonds": 0}, "structure_from_the_learned_potentials": {"cell_angstrom": [10.5, 10.5, 29.0], "elements": "O O O Si O Si O Si O O O Si Si O Si O Si O O Si O O O Si Si O O O Si Si O Si O Si O Si O Si O Si O O Si O Si O O O O Si O O O O O O O O O O Si O Si O Si O O O O O Si O O O O O Hf O Hf Hf Hf Hf O O O O Hf O O Hf O O Hf O O Hf O O Hf O O O Hf O O O O Hf O Hf Hf O O O Hf O Hf O Hf O Hf O O Hf O O O O O O O O O O Hf Hf O Hf O Hf O O Hf O La Nb O O O O O O Nb Nb La La O O O O O O O O O Nb O La", "tags": "000101100101110000010110110111000110101010011011010010101100001101010001111121112211212122222212221121112121221222111212111222212112112122122112111111111111111111111111", "positions_angstrom": [[5.747, 2.725, 7.345], [1.735, 3.892, 5.376], [0.318, 4.396, 7.523], [6.028, 3.332, 8.808], [6.294, 5.914, 7.205], [3.734, 4.508, 10.34], [2.368, 4.281, 9.481], [0.259, 4.372, 5.895], [9.318, 0.576, 5.114], [4.953, 6.937, 13.789], [5.131, 6.697, 5.109], [9.759, 9.772, 10.485], [0.912, 4.839, 8.981], [0.172, 5.478, 14.527], [8.843, 1.992, 5.775], [10.344, 5.91, 5.492], [7.461, 5.685, 8.307], [9.013, 8.357, 5.754], [1.593, 8.544, 7.478], [6.938, 8.101, 10.308], [6.5, 4.325, 5.154], [5.666, 8.834, 9.541], [0.831, 3.354, 12.387], [5.953, 2.95, 5.756], [1.487, 8.014, 8.997], [6.501, 7.779, 11.828], [3.918, 0.04, 8.341], [10.326, 4.214, 10.028], [10.42, 6.418, 13.174], [4.247, 8.938, 8.73], [9.634, 3.344, 5.285], [9.035, 6.769, 5.956], [1.346, 0.962, 8.147], [10.045, 3.917, 11.592], [5.918, 1.493, 12.268], [6.416, 5.857, 5.576], [0.315, 8.758, 9.782], [2.049, 9.017, 5.996], [5.786, 2.104, 9.842], [10.226, 0.905, 8.178], [7.24, 6.662, 9.588], [4.352, 7.884, 7.448], [3.193, 3.701, 6.104], [1.116, 6.443, 9.016], [6.511, 7.268, 13.372], [0.735, 9.336, 5.138], [2.968, 8.386, 9.624], [0.148, 10.306, 18.26], [9.304, 1.963, 7.344], [4.761, 1.832, 11.132], [8.743, 6.346, 7.529], [9.842, 10.011, 7.451], [9.586, 5.354, 12.245], [4.4, 3.028, 5.191], [8.258, 9.08, 10.396], [3.531, 5.275, 6.585], [4.986, 4.505, 9.284], [3.688, 5.867, 11.252], [7.236, 1.981, 5.44], [2.794, 10.474, 6.103], [9.833, 9.723, 5.851], [7.792, 6.409, 5.001], [8.012, 6.63, 16.941], [3.634, 0.721, 11.247], [3.943, 6.858, 6.211], [9.686, 0.717, 9.682], [7.516, 4.09, 8.624], [8.788, 2.88, 11.916], [2.828, 7.73, 5.398], [3.059, 2.506, 7.226], [2.815, 0.906, 7.456], [4.036, 3.288, 11.37], [7.412, 3.381, 18.393], [2.199, 7.617, 20.297], [7.088, 0.232, 18.675], [7.396, 2.474, 14.419], [0.423, 5.581, 23.569], [2.736, 5.398, 14.145], [9.486, 4.09, 18.667], [0.418, 1.313, 19.78], [2.174, 8.246, 22.464], [7.422, 5.582, 23.569], [8.823, 10.117, 16.488], [0.131, 10.078, 14.753], [7.423, 6.834, 21.985], [2.21, 3.662, 16.232], [9.172, 8.245, 22.467], [5.605, 2.448, 20.356], [7.42, 4.11, 22.181], [5.669, 2.994, 22.471], [0.421, 9.361, 22.181], [9.17, 4.434, 23.996], [7.423, 0.33, 23.575], [7.42, 1.584, 21.993], [10.427, 10.172, 11.88], [0.422, 0.329, 23.575], [5.676, 9.683, 23.996], [2.172, 4.432, 23.998], [2.068, 9.31, 17.9], [2.069, 2.749, 20.334], [7.425, 9.363, 22.178], [5.757, 8.034, 20.374], [7.351, 6.762, 19.983], [4.148, 2.62, 18.09], [5.667, 1.626, 23.947], [9.092, 5.39, 17.119], [2.17, 6.874, 23.936], [0.322, 6.812, 19.837], [5.672, 6.877, 23.939], [3.921, 5.582, 23.567], [5.468, 4.389, 17.804], [3.918, 4.109, 22.179], [9.17, 9.681, 23.999], [9.173, 1.624, 23.947], [1.461, 3.588, 14.321], [9.156, 8.161, 20.236], [0.101, 0.947, 16.346], [2.169, 1.622, 23.95], [8.71, 9.603, 18.598], [5.669, 4.436, 23.993], [3.67, 1.759, 19.849], [3.855, 5.708, 18.044], [2.035, 0.57, 16.688], [2.17, 2.992, 22.474], [0.422, 6.834, 21.983], [3.922, 6.834, 21.983], [2.174, 9.68, 23.994], [0.767, 5.14, 18.824], [9.174, 6.875, 23.941], [8.243, 0.004, 13.496], [9.126, 0.413, 20.115], [0.422, 1.582, 21.992], [6.654, 5.77, 16.664], [3.911, 8.617, 18.405], [9.17, 2.994, 22.472], [4.102, 7.09, 19.62], [3.919, 1.583, 21.991], [5.675, 8.246, 22.464], [9.005, 5.6, 19.945], [3.924, 0.329, 23.574], [3.926, 9.362, 22.18], [9.273, 2.874, 20.335], [7.455, 1.803, 19.798], [0.422, 4.109, 22.182], [4.561, 8.857, 15.427], [3.722, 2.234, 16.049], [0.683, 7.771, 18.118], [1.288, 6.832, 12.425], [9.619, 7.797, 13.474], [6.872, 8.52, 14.377], [2.758, 2.045, 14.278], [3.098, 8.592, 13.394], [3.17, 6.701, 12.914], [8.959, 9.128, 14.718], [8.374, 4.495, 14.858], [1.967, 0.058, 12.716], [2.346, 0.282, 19.517], [2.544, 8.187, 16.243], [10.404, 2.335, 18.052], [10.371, 2.572, 15.125], [5.039, 3.542, 15.937], [4.622, 0.643, 15.773], [5.864, 5.56, 19.504], [8.758, 7.503, 15.833], [7.331, 5.928, 13.634], [7.666, 1.636, 12.889], [7.722, 7.688, 18.154], [1.793, 5.976, 16.739]]}, "structure_after_r2SCAN": {"cell_angstrom": [10.5, 10.5, 29.0], "elements": "O O O Si O Si O Si O O O Si Si O Si O Si O O Si O O O Si Si O O O Si Si O Si O Si O Si O Si O Si O O Si O Si O O O O Si O O O O O O O O O O Si O Si O Si O O O O O Si O O O O O Hf O Hf Hf Hf Hf O O O O Hf O O Hf O O Hf O O Hf O O Hf O O O Hf O O O O Hf O Hf Hf O O O Hf O Hf O Hf O Hf O O Hf O O O O O O O O O O Hf Hf O Hf O Hf O O Hf O La Nb O O O O O O Nb Nb La La O O O O O O O O O Nb O La", "tags": "000101100101110000010110110111000110101010011011010010101100001101010001111121112211212122222212221121112121221222111212111222212112112122122112111111111111111111111111", "positions_angstrom": [[5.747, 2.725, 7.345], [1.735, 3.892, 5.376], [0.318, 4.396, 7.523], [6.031, 3.343, 8.798], [6.294, 5.914, 7.205], [3.73, 4.548, 10.284], [2.35, 4.313, 9.459], [0.259, 4.372, 5.895], [9.318, 0.576, 5.114], [4.943, 6.977, 13.76], [5.131, 6.697, 5.109], [9.739, 9.784, 10.463], [0.895, 4.864, 8.966], [0.202, 5.539, 14.412], [8.843, 1.992, 5.775], [10.344, 5.91, 5.492], [7.461, 5.685, 8.307], [9.013, 8.357, 5.754], [1.593, 8.544, 7.478], [6.931, 8.113, 10.273], [6.5, 4.325, 5.154], [5.676, 8.852, 9.503], [0.803, 3.378, 12.287], [5.953, 2.95, 5.756], [1.486, 8.028, 8.998], [6.464, 7.842, 11.792], [3.918, 0.04, 8.341], [10.279, 4.23, 9.968], [10.443, 6.463, 13.052], [4.249, 8.943, 8.719], [9.634, 3.344, 5.285], [9.035, 6.769, 5.956], [1.346, 0.962, 8.147], [10.004, 3.948, 11.528], [5.847, 1.6, 12.312], [6.416, 5.857, 5.576], [0.335, 8.803, 9.78], [2.049, 9.017, 5.996], [5.8, 2.133, 9.853], [10.226, 0.905, 8.178], [7.232, 6.659, 9.589], [4.352, 7.884, 7.448], [3.193, 3.701, 6.104], [1.078, 6.468, 9.018], [6.493, 7.294, 13.319], [0.735, 9.336, 5.138], [2.974, 8.38, 9.617], [0.164, 10.389, 18.101], [9.304, 1.963, 7.344], [4.743, 1.892, 11.118], [8.743, 6.346, 7.529], [9.842, 10.011, 7.451], [9.574, 5.399, 12.162], [4.4, 3.028, 5.191], [8.257, 9.076, 10.35], [3.531, 5.275, 6.585], [4.973, 4.513, 9.229], [3.732, 5.932, 11.152], [7.236, 1.981, 5.44], [2.794, 10.474, 6.103], [9.833, 9.723, 5.851], [7.792, 6.409, 5.001], [8.055, 6.7, 16.757], [3.638, 0.76, 11.175], [3.943, 6.858, 6.211], [9.66, 0.733, 9.668], [7.516, 4.09, 8.624], [8.726, 2.955, 11.887], [2.828, 7.73, 5.398], [3.059, 2.506, 7.226], [2.815, 0.906, 7.456], [4.009, 3.342, 11.334], [7.435, 3.467, 18.21], [2.211, 7.734, 20.075], [7.1, 0.313, 18.497], [7.468, 2.428, 14.408], [0.43, 5.676, 23.374], [2.752, 5.459, 14.019], [9.502, 4.174, 18.5], [0.432, 1.398, 19.602], [2.181, 8.34, 22.269], [7.428, 5.676, 23.374], [8.837, 10.21, 16.325], [0.169, 10.144, 14.628], [7.43, 6.929, 21.79], [2.242, 3.722, 16.079], [9.179, 8.34, 22.272], [5.62, 2.549, 20.165], [7.427, 4.205, 21.986], [5.676, 3.089, 22.276], [0.428, 9.455, 21.986], [9.177, 4.528, 23.801], [7.43, 0.424, 23.38], [7.427, 1.678, 21.798], [10.374, 10.213, 11.859], [0.429, 0.423, 23.38], [5.683, 9.777, 23.801], [2.179, 4.526, 23.803], [2.054, 9.378, 17.739], [2.084, 2.842, 20.142], [7.432, 9.457, 21.982], [5.765, 8.124, 20.176], [7.343, 6.836, 19.794], [4.164, 2.727, 17.92], [5.674, 1.721, 23.752], [9.131, 5.454, 16.938], [2.177, 6.969, 23.741], [0.313, 6.901, 19.653], [5.679, 6.972, 23.743], [3.928, 5.676, 23.372], [5.475, 4.47, 17.616], [3.925, 4.203, 21.983], [9.177, 9.775, 23.804], [9.18, 1.719, 23.752], [1.502, 3.651, 14.183], [9.151, 8.251, 20.061], [0.114, 1.029, 16.191], [2.176, 1.716, 23.754], [8.726, 9.685, 18.421], [5.676, 4.531, 23.798], [3.678, 1.85, 19.663], [3.878, 5.822, 17.826], [2.045, 0.649, 16.541], [2.177, 3.086, 22.278], [0.428, 6.928, 21.788], [3.929, 6.929, 21.788], [2.181, 9.774, 23.799], [0.775, 5.227, 18.674], [9.181, 6.97, 23.746], [8.178, -0.01, 13.36], [9.137, 0.503, 19.928], [0.428, 1.676, 21.796], [6.698, 5.836, 16.491], [3.949, 8.704, 18.17], [9.177, 3.088, 22.277], [4.119, 7.189, 19.401], [3.926, 1.677, 21.796], [5.682, 8.34, 22.269], [8.997, 5.683, 19.764], [3.931, 0.424, 23.379], [3.933, 9.456, 21.985], [9.284, 2.96, 20.153], [7.46, 1.889, 19.605], [0.429, 4.203, 21.986], [4.597, 8.893, 15.377], [3.757, 2.297, 15.883], [0.637, 7.866, 17.95], [1.309, 6.846, 12.292], [9.639, 7.843, 13.332], [6.884, 8.514, 14.347], [2.796, 2.117, 14.122], [3.11, 8.644, 13.26], [3.193, 6.767, 12.796], [8.998, 9.189, 14.569], [8.391, 4.513, 14.7], [1.956, 0.103, 12.629], [2.361, 0.376, 19.343], [2.494, 8.271, 16.085], [10.421, 2.422, 17.883], [10.403, 2.653, 14.99], [5.078, 3.607, 15.762], [4.638, 0.697, 15.65], [5.859, 5.637, 19.331], [8.853, 7.583, 15.699], [7.317, 5.949, 13.508], [7.632, 1.663, 12.829], [7.744, 7.753, 17.972], [1.752, 6.055, 16.559]]}, "run_times": ["melt and quench of 2 cells with the learned potential PET-MAD, 64 runs (168 atoms): 2,417 to 5,120 s each on 4 vCPUs (AMD EPYC, Intel Xeon).", "r²SCAN relaxation, 127 runs (168 atoms): 125 to 1,059 s each on 16 vCPUs (AMD EPYC, Intel Xeon).", "HSE06 single point, 4 runs (168 atoms): 414 to 1,059 s each on 16 vCPUs (AMD EPYC, Intel Xeon)."]}